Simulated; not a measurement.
{"formula": "Pd3Pt5", "space_group": "R-3m", "property": "band gap", "method": {"name": "HSE06, without phonons or spin–orbit coupling", "program": "dft", "known_error": "In our tests HSE06 closed several narrow gaps, of up to 0.3 eV, and an optical one of 0.75 eV. A zero can also be false where the real crystal has a lower symmetry."}, "caution": "The crystal's structure or ground state is in some doubt; see the notes after the results.", "structure": {"cell": {"a": 5.539, "c": 13.649}, "sites": [["Pd", "9d", 0.5, 0, 0.5], ["Pt", "3a", 0, 0, 0], ["Pt", "3b", 0, 0, 0.5], ["Pt", "9e", 0.5, 0, 0]], "relaxed_in": "r²SCAN", "starting_structure": "a calculated one from the Alexandria database"}, "values": {"band_gap_eV": 0.0}, "ground_state": {"method": "r²SCAN", "program": "dft", "energy_above_hull_meV_per_atom": 0, "band_gap_eV": 0.0, "band_gap_with_spin_orbit_eV": 0.0, "magnetic_order": "ferromagnetic", "kind_of_order_is_decided_in_this_method": false}, "notes_on_the_results": {"notes": ["Neither spin has a gap at the Fermi level in HSE06.", "The remaining notes are on the crystal's structure and ground state.", "Learned potentials relaxed some other structures of this formula and put them higher, and DFT didn't calculate them, so one may still be lower.", "The magnetic order is undecided, since the lowest states are too close to rank with confidence. DFT often gives a metal weak moments that the real one lacks, so this one's may not be real.", "The moments vanish in a run with spin–orbit coupling, so the magnetic order that is given may exist only without it."]}, "run_times": {"this_property": ["HSE06 single point with band energies (8 atoms, 5×5×5 k-mesh, bands at 11 k-points, spin-polarised): 2.9 min on 16 vCPUs (Intel Xeon)."]}}